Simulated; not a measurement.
{"formula": "Ni4AlSi3", "space_group": "R3", "property": "plasma frequency and Fermi velocity", "method": {"name": "r²SCAN", "program": "The DFT code and BoltzTraP2 26.3.1", "known_error": "In our tests on 28 metals, its plasma frequencies missed the measured ones by 13% in the median and were mostly too high, most of all in the magnets Fe and FeSn, at 1.7 and 2.6 times the measured."}, "notes": ["BoltzTraP2 interpolated the bands from 1136 irreducible k-points. The sums over the Fermi surface are at 300 K, without spin–orbit coupling. The plasma frequency is Drude's, unscreened. All electrons are taken to have one mean free path λ, which isn't calculated. Correlations that make electrons heavier are left out."], "structure": {"cell": {"a": 6.287, "c": 7.885}, "sites": [["Ni", "3a", 0, 0, 0], ["Ni", "9b", 0.0249, 0.2612, 0.4574], ["Al", "3a", 0, 0, 0.6924], ["Si", "9b", 0.0982, 0.7041, 0.8954]], "relaxed_in": "r²SCAN", "starting_structure": "a calculated one, made by putting other elements into a structure from the Materials Project or the Crystallography Open Database and relaxing it with the learned potential PET-OMat"}, "values": {"plasma_frequency_eV": 3.1, "rms_fermi_velocity_1e5_m_per_s": 4.26, "resistivity_times_mean_free_path_1e-16_ohm_m2": 23.4, "lowest_plasma_frequency_eV": 3.05, "highest_plasma_frequency_eV": 3.13, "resistivity_times_mean_free_path_along_best_axis_1e-16_ohm_m2": 23.3, "resistivity_times_mean_free_path_along_worst_axis_1e-16_ohm_m2": 23.4}, "ground_state": {"method": "r²SCAN", "program": "dft", "energy_above_hull_meV_per_atom": 39, "magnetic_order": "none"}, "notes_on_the_results": {"notes": ["The plasma frequency is 3.13 eV in the ab plane and 3.05 along c, with a root mean square of 3.10. On their own k-mesh, these sums have 0.23 states per eV and atom at the Fermi level.", "The resistivity times λ is 23.4 × 10⁻¹⁶ Ω m² in the ab plane and 23.3 along c, with a harmonic mean of 23.4."]}, "run_times": {"this_property": ["r²SCAN single point with band energies, 5 runs (8 atoms, 500 k-points): from 14 s (bands at 148 k-points) to 3.4 min (bands at 1,136 k-points) on 4 vCPUs, summing to 5.0 min.", "BoltzTraP2, band interpolation and Boltzmann transport, 3 runs (8 atoms, 4 bands): from 3 s (148 irreducible k-points) to 10 s (1,136 irreducible k-points) on 4 vCPUs (AMD EPYC), summing to 17 s.", "Together these used 21 vCPU-minutes."]}}